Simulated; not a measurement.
{"series": "Loss of a proton from Hf(IV) with n × malonate, at a net charge of 0", "what_changes": "the number of ligands, n", "about": "These values are gathered from the members' own records, and the series may have further members that aren't given here. A pair of members is compared in the methods that have both. The methods disagree on it if two put it in opposite orders, each by more than any stated margin, and it's otherwise too close to tell if one is within that margin. Signs are counted likewise. A percentage is null where the mean size is within the margin. Agreement between methods doesn't show that they're right.", "quantities": [{"quantity": "pKa, with 12 outer waters", "methods_and_checks": ["Single points in def2-TZVPD and SMD water, with any CCSD(T) in a local approximation (DLPNO) and near its basis limit, on B3LYP-D4's structures and vibrations of the lowest forms that a learned potential proposed, at 25 °C. Any CCSD(T) has ωB97M-V's outer waters. All methods share their arrangements, which scatter by about 6 kJ/mol a solute, so small differences between members may be chance. Against 183 pKa values of complexes and oxoacids that were measured, or follow from measured constants, ωB97M-V's values with 12 outer waters were 1.6 powers of ten off on average (26% of their mean size), with a mean error of −0.3. The other methods' average misses were: PBE0-D3(BJ) 2.2, r²SCAN-D4 2.6, CCSD(T) 2.1 (on 81). Between like-charged cases that differ only in the ion or the ligand, the 1548 changes were off by 55% of their measured mean size, and 90% of the 1221 of a power of ten or more had the right sign. Within one oxidation state, the 563 changes were off by 80% of their measured mean size, and 85% of the 362 of a power of ten or more had the right sign. The check of ωB97M-V, whose marks were 2 powers of ten, 50% and 85%, was missed. "], "members": [{"member": "n = 1", "note": "[Hf(C₃H₂O₄)(OH)₂(H₂O)₄] ⇌ [Hf(C₃H₂O₄)(OH)₃(H₂O)]⁻ + 2 H₂O + H⁺.", "ωB97M-V": 4.4, "PBE0-D3(BJ)": -0.8, "r²SCAN-D4": 2.7}, {"member": "n = 2", "note": "[Hf(C₃H₂O₄)₂(H₂O)₃] ⇌ [Hf(C₃H₂O₄)₂(OH)(H₂O)₂]⁻ + H⁺.", "ωB97M-V": 4.2, "PBE0-D3(BJ)": 3.4, "r²SCAN-D4": 3.8}], "agreement": {"margin": 0.5, "all methods": {"on_each_member's_sign": {"agree": 1, "disagree": 1}, "on_each_pair's_order": {"agree": 0, "disagree": 0, "too_close_to_tell": 1}}, "PBE0-D3(BJ) against ωB97M-V": {"on_each_member's_sign": {"agree": 1, "disagree": 1}, "on_each_pair's_order": {"agree": 0, "disagree": 0, "too_close_to_tell": 1}, "mean_difference": -3.0, "mean_absolute_difference_as_percent_of_the_mean_size": 69.8, "mean_absolute_difference_in_changes_between_members_as_percent_of_their_mean_size": null}, "r²SCAN-D4 against ωB97M-V": {"on_each_member's_sign": {"agree": 2, "disagree": 0}, "on_each_pair's_order": {"agree": 0, "disagree": 0, "too_close_to_tell": 1}, "mean_difference": -1.05, "mean_absolute_difference_as_percent_of_the_mean_size": 24.4, "mean_absolute_difference_in_changes_between_members_as_percent_of_their_mean_size": null}}}, {"quantity": "pKa, with no outer waters", "methods_and_checks": ["Single points in def2-TZVPD and SMD water, with any CCSD(T) in a local approximation (DLPNO) and near its basis limit, on B3LYP-D4's structures and vibrations of the lowest forms that a learned potential proposed, at 25 °C. Each species' form was chosen by ωB97M-V, allowing for outer waters, and so needn't be its lowest without them, or in another method. Against 184 pKa values of complexes and oxoacids that were measured, or follow from measured constants, ωB97M-V's values with no outer waters were 3.7 powers of ten off on average (61% of their mean size), with a mean error of −1.6. The other methods' average misses were: PBE0-D3(BJ) 3.7, r²SCAN-D4 3.6, LC-ωPBE-D3(BJ) 3.8, CCSD(T) 4.3 (on 98). Between like-charged cases that differ only in the ion or the ligand, the 1583 changes were off by 91% of their measured mean size, and 87% of the 1256 of a power of ten or more had the right sign. Within one oxidation state, the 564 changes were off by 118% of their measured mean size, and 85% of the 363 of a power of ten or more had the right sign. The check of ωB97M-V, whose marks were 2 powers of ten, 50% and 85%, was missed. "], "members": [{"member": "n = 1", "note": "[Hf(C₃H₂O₄)(OH)₂(H₂O)₃] ⇌ [Hf(C₃H₂O₄)(OH)₃(H₂O)]⁻ + H₂O + H⁺.", "ωB97M-V": 0.5, "PBE0-D3(BJ)": 2.1, "r²SCAN-D4": 2.2, "LC-ωPBE-D3(BJ)": 2.1, "CCSD(T)": 1.8}, {"member": "n = 2", "note": "[Hf(C₃H₂O₄)₂(H₂O)₃] ⇌ [Hf(C₃H₂O₄)₂(OH)(H₂O)₂]⁻ + H⁺.", "ωB97M-V": -1.4, "PBE0-D3(BJ)": 1.4, "r²SCAN-D4": 0.0, "LC-ωPBE-D3(BJ)": 1.5}], "agreement": {"margin": 0.5, "all methods": {"on_each_member's_sign": {"agree": 0, "disagree": 1, "too_close_to_tell": 1}, "on_each_pair's_order": {"agree": 1, "disagree": 0}}, "PBE0-D3(BJ) against ωB97M-V": {"on_each_member's_sign": {"agree": 0, "disagree": 1, "too_close_to_tell": 1}, "on_each_pair's_order": {"agree": 1, "disagree": 0}, "mean_difference": 2.2, "mean_absolute_difference_as_percent_of_the_mean_size": 231.6, "mean_absolute_difference_in_changes_between_members_as_percent_of_their_mean_size": 63.2}, "r²SCAN-D4 against ωB97M-V": {"on_each_member's_sign": {"agree": 0, "disagree": 0, "too_close_to_tell": 2}, "on_each_pair's_order": {"agree": 1, "disagree": 0}, "mean_difference": 1.55, "mean_absolute_difference_as_percent_of_the_mean_size": 163.2, "mean_absolute_difference_in_changes_between_members_as_percent_of_their_mean_size": 15.8}, "LC-ωPBE-D3(BJ) against ωB97M-V": {"on_each_member's_sign": {"agree": 0, "disagree": 1, "too_close_to_tell": 1}, "on_each_pair's_order": {"agree": 1, "disagree": 0}, "mean_difference": 2.25, "mean_absolute_difference_as_percent_of_the_mean_size": 236.8, "mean_absolute_difference_in_changes_between_members_as_percent_of_their_mean_size": 68.4}}}]}